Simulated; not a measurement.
{"formula": "Ba2Bi2O2Se3", "space_group": "C2/m", "property": "Bader charges", "method": {"name": "r²SCAN+rVV10, with Bader's analysis of the density", "program": "our DFT code", "known_error": "In our tests on over 100 crystals, our DFT code's and VASP's mean charges of an element differed by 0.01 e in the median, and by about 0.3 e at most, in perchlorates, where our DFT code's match a calculation with all the electrons."}, "notes": ["Sites are numbered by element in the order of the structure's list, and are given only where an element's atoms differ by 0.05 e or more.", "A Bader charge is not an oxidation state: in a salt it's usually smaller, and in an alloy it also counts how the atoms share the space.", "Our own script averages the atoms' charges, and gives any maximum of the density on a bond between two like atoms of a non-metal or metalloid to those atoms.", "The values leave out spin–orbit coupling.", "The remaining notes are on the crystal's structure and ground state.", "Without spin–orbit coupling, the gap in r²SCAN+rVV10 of a compound of Pb, Bi or Po can be far wider than the real one, as it is in PbTe and Bi₂Te₃.", "With spin–orbit coupling a gap in r²SCAN+rVV10 is usually too narrow, so it needn't be nearer the real one than the gap without."], "structure": {"cell": {"a": 13.905, "b": 4.18, "c": 9.781, "beta": 123.6}, "sites": [["Ba", "4i", 0.0989, 0, 0.3963], ["Bi", "4i", 0.3135, 0, 0.8668], ["O", "4i", 0.3138, 0, 0.6543], ["Se", "2a", 0, 0, 0], ["Se", "4i", 0.3611, 0, 0.2709]], "relaxed_in": "r²SCAN+rVV10", "starting_structure": "a measured one from the Crystallography Open Database"}, "values": {"mean_charges_e": {"Ba": 1.52, "Bi": 1.37, "O": -1.31, "Se": -1.06}, "charges_of_unlike_sites_e": {"Se1": -1.02, "Se2": -1.07}, "mean_basin_volumes_Å3": {"Ba": 25.8, "Bi": 24.0, "O": 15.5, "Se": 35.4}}, "ground_state": {"method": "r²SCAN+rVV10", "program": "our DFT code", "energy_above_hull_meV_per_atom": 0, "magnetic_order": "none"}, "notes_on_the_results": {"notes": ["The remaining notes are on the crystal's structure and ground state.", "The crystal's relaxation began in space group P2_1/c with 18 atoms in the primitive cell, and ended within 0.03 Å of the higher symmetry of space group C2/m."]}, "run_times": {"this_property": ["Our DFT code, r²SCAN+rVV10 single point with Bader charges (9 atoms, 180 k-points): 23 s on 4 vCPUs (AMD EPYC)."]}}